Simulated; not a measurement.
{"formula": "Ti5VNi4", "space_group": "Pmma", "property": "orbital make-up of the electronic states", "method": {"name": "r²SCAN, with Löwdin's projections of the states", "program": "our DFT code", "known_error": "In our tests on 61 crystals, our DFT code and VASP agreed within 0.05 eV on a centre and 1 point on a share nine times in ten, but another choice of orbitals often changes a share by 10 to 60% of itself, and typically moves a centre by 0.1 eV, or by 0.3 for an early metal's d and 0.7 for a metal's p."}, "notes": ["Our DFT code projects the states on free atoms' orbitals, made orthogonal by Löwdin's method, and our own script averages over energy, so counts and shares are approximate.", "A shell's centre is the mean energy of the middle 80% of its filled states, over all its element's atoms, and its marks are the means around their 10% and 90% points. Its count includes its share of the bonds, so a formally empty shell has one too.", "Energies are from the Fermi level, and states are counted down to −12 eV, or −17 for Ti 3d and V 3d. A shell may have gaps between its marks, so its centre is a mean and needn't be a level. Weight in a distant band can pull a mark far out, and the centre too.", "Densities of states are of both spins, and are converged to about 5%, except beside narrow peaks and in dips. Those at the Fermi level are averaged over about 0.1 eV, so beside a steep edge they take in its tail.", "The rest of the states lies in shells that aren't named, such as most elements' outer s, or in no orbital, as between the atoms. Most metals' empty p shells aren't projected on, so their neighbours' counts and shares take in part of that weight.", "The remaining notes are on the crystal's structure and ground state.", "r²SCAN can give a metal moments that are too large, or that the real one lacks, and can choose the wrong order."], "caution": "The crystal's structure or ground state is in some doubt; see the notes after the results.", "structure": {"cell": {"a": 4.251, "b": 14.083, "c": 4.604}, "sites": [["Ti", "2e", 0.25, 0, 0.2144], ["Ti", "4k", 0.25, 0.191, 0.2184], ["Ti", "4k", 0.25, 0.3867, 0.2272], ["V", "2f", 0.25, 0.5, 0.7233], ["Ni", "4k", 0.25, 0.0962, 0.6803], ["Ni", "4k", 0.25, 0.2894, 0.6807]], "relaxed_in": "r²SCAN", "starting_structure": "a calculated one from the Alexandria database"}, "values": {"filled_shells": {"Ti 3d": {"electrons_per_atom": 3.0, "centre_eV": -2.0, "lower_mark_eV": -3.9, "upper_mark_eV": -0.3}, "V 3d": {"electrons_per_atom": 3.9, "centre_eV": -1.74, "lower_mark_eV": -3.1, "upper_mark_eV": -0.7}, "Ni 3d": {"electrons_per_atom": 8.8, "centre_eV": -2.49, "lower_mark_eV": -3.6, "upper_mark_eV": -1.3}}, "states_at_the_fermi_level_per_eV_per_atom": 0.89, "mean_states_per_eV_per_atom_in_ranges_from_the_fermi_level": {"−1.5 to 0 eV": 0.89, "−0.3 to 0 eV": 0.89, "0 to 0.3 eV": 1.0, "0 to 1.5 eV": 1.13}, "shares_at_the_fermi_level_percent": {"Ti 3d": 58, "Ni 3d": 22, "V 3d": 8, "the rest": 12}, "states_at_the_fermi_level_per_eV_per_atom_of_its_element": {"Ti 3d": 1.03, "V 3d": 0.72, "Ni 3d": 0.48}}, "ground_state": {"method": "r²SCAN", "program": "our DFT code", "energy_above_hull_meV_per_atom": 28, "magnetic_order": "ferrimagnetic", "kind_of_order_is_decided_in_this_method": false}, "notes_on_the_results": {"notes": ["Within 1.5 eV of the Fermi level the density of states, per eV and atom and averaged over about 0.1 eV, is highest (1.51) at the lower end of that range. Within 1.5 eV of the Fermi level it is lowest (0.72) at −0.70 eV.", "The remaining notes are on the crystal's structure and ground state.", "The crystal's relaxation began in space group P4/mmm with 10 atoms in the primitive cell, and didn't keep that symmetry.", "The magnetic order is undecided, since the orders that were compared may have ended in different structures or states.", "Against the structure on which the magnetic orders were first compared, the lowest one's relaxation strains the crystal by up to 7.9% and shifts atoms by up to 0.37 Å."]}, "run_times": {"this_property": ["Our DFT code, r²SCAN single point with density of states (40 atoms, 96 k-points, 560-point k-mesh for the density of states, spin-polarised): 32 min on 16 vCPUs (Intel Xeon)."]}}